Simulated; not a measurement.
{"formula": "CeRhAs", "space_group": "Pnma", "property": "relaxed structure and ground state", "method": {"name": "rev-vdW-DF2", "program": "VASP 6.6.1", "in_general": "The crystal is relaxed with density functional theory in VASP, a plane-wave PAW code, using rev-vdW-DF2, a nonlocal van der Waals functional, with spin. DFT starts from a learned potential's guess (PET-MAD or PET-OMat) where that lies near the starting structure, and from the starting structure too where the guess goes far. A few collinear magnetic orders are tried wherever a moment survives, and the relaxation keeps the starting symmetry unless such an order lowers it. All this is at 0 K, for perfectly ordered crystals, without zero-point energy, spin–orbit coupling or a Hubbard U. VASP gives the energies, forces and stresses, and our own optimiser moves the atoms and the cell, with the stress corrected for the finite cutoff."}, "notes": ["Ce's 4f electrons are in the valence. Functionals often place such levels poorly, and we haven't tested rev-vdW-DF2 on them."], "values": {"volume_Å3_per_atom": 19.86, "density_g_per_cm3": 8.86, "formation_energy_eV_per_atom": -1.121, "band_gap_eV": 0.0, "magnetic_order": "none"}, "structure": {"cell": {"a": 7.474, "b": 4.368, "c": 7.298}, "sites": [["Ce", "4c", -0.0091, 0.25, 0.2264], ["Rh", "4c", 0.247, 0.25, 0.5708], ["As", "4c", 0.285, 0.25, 0.9107]], "relaxed_in": "rev-vdW-DF2", "starting_structure": "a measured one from the Crystallography Open Database", "before_relaxation": {"space_group": "Pnma", "cell": {"a": 7.535, "b": 4.308, "c": 7.365}, "sites": [["Ce", "4c", 0.0018, 0.25, 0.2278], ["Rh", "4c", 0.2212, 0.25, 0.5758], ["As", "4c", 0.2639, 0.25, 0.9125]]}}, "measured": ["Measured at an unlisted temperature: a = 7.535 Å, b = 4.308 Å and c = 7.365 Å (Journal of Alloys and Compounds 313, 5, 2000; COD 1521878). The relaxed volume is 0.3% smaller. In the measured cell, the relaxed fractional coordinates put every atom within 0.20 Å of its measured place. One As atom's nearest Ce in the measured crystal lies at 3.05 Å, and in the relaxed one those two lie 3.18 Å apart. Either the calculation or the measurement may be at fault, since published coordinates are often much less sure than the cell."], "notes_on_the_results": {"notes": ["Relaxed CeRhAs: space group Pnma, 12 atoms in the primitive cell, 19.86 Å³ per atom, 8.86 g/cm³", "Neighbours: Ce has 6 Rh at 2.83 to 3.18 Å, 6 As (3 at 3.06, 2 at 3.17 and 1 at 3.18 Å) and 2 Ce at 3.75 Å. Rh has 4 As (2 at 2.49, 1 at 2.50 and 1 at 3.46 Å) and 6 Ce at 2.83 to 3.18 Å [1 more As at 4.02 Å]. As has 4 Rh (2 at 2.49, 1 at 2.50 and 1 at 3.46 Å) and 6 Ce (3 at 3.06, 2 at 3.17 and 1 at 3.18 Å).", "DFT ends in this structure both from the starting structure and from a learned potential's guess.", "Formation energy: −1.121 eV per atom, from fcc Ce (space group Fm-3m), fcc Rh (space group Fm-3m) and grey As (space group R-3m).", "Magnetism: no moments. No lower state came from starting with parallel spins.", "Band gap (rev-vdW-DF2): none, or under 0.05 eV, as the valence and conduction bands touch or nearly do. They are at most 0.01 eV apart, and the search goes no further. The density of states at the Fermi level, averaged over about 0.1 eV, is 0.26 per eV per atom."]}, "run_times": {"this_calculation": ["VASP, rev-vdW-DF2 single point, 5 runs (12 atoms): from 4.4 min (90 k-points, light settings) to 11 min (192 k-points) on 16 vCPUs (AMD EPYC), summing to 39 min.", "The learned potential PET-OMat, finite-difference Hessian to precondition DFT's relaxation, 2 runs (12 atoms): 15 s each on 4 vCPUs (AMD EPYC).", "VASP, rev-vdW-DF2 relaxation, 2 runs (12 atoms, 7 steps): 15 min (45 k-points) and 18 min (90 k-points) on 16 vCPUs (AMD EPYC).", "VASP, rev-vdW-DF2 single point with band energies (12 atoms, 180 k-points, bands at 431 k-points): 31 min on 16 vCPUs (AMD EPYC).", "Together these used 27 vCPU-hours."]}}